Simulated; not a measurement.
{"material": "amorphous Ba₀.₈Ga₀.₂O₀.₉₄N₀.₁ on 4H-SiC", "family": "amorphous insulators on GaN and silicon carbide", "design": {"channel": "4H-SiC", "host": "Ba", "guest": "Ga", "share": 0.2, "nitrogen": 0.1}, "what": "one periodic stack of amorphous Ba₀.₈Ga₀.₂O₀.₉₄N₀.₁ and 4H-SiC(0001), with two interfaces", "formula": "Ba36Ga9C120H24N5O54Si120", "method": "Quenched from the melt with the learned potential PET-MAD, and partly relaxed in r²SCAN with the channel's inner planes held. The barriers use this stack's line-up, HSE06 edges for the channel, and dielectric-dependent PBE0 edges for the vibrating glass. The channel is two mirrored halves, whose backs are capped with hydrogen and face each other across a gap.", "check_against_measurements": {"summary": "Barriers for holes were compared with 18 photoemission values from three groups, mostly of simple oxides on GaN. A change of insulator within one group's values was 0.63 eV off, against 1.03 eV for predicting no change, but among the metal oxides alone it was hardly better than predicting no change. Barriers for electrons failed the same check (1.6 eV off, no better than no change), and oxynitrides, the interface's own dipole and the other properties are unchecked.", "properties": {"barrier for holes": {"bar": "missed, with an error in a change of 0.63 eV, where 0.5 was allowed and predicting no change gives 1.03", "least_change_taken_as_resolved": "0.65 eV"}}, "failed": {"barrier for electrons": "an error in a change of 1.63 eV, against a bar of 0.50 and 1.60 for predicting no change"}}, "known_limit": "Against 12 measured cases on GaN and SiC, ten of this method's conduction edges were within about 0.8 eV, as often high as low. MgO's was about 3 eV too low, and that of an oxide of Al and Ti 1.5 eV too high. So a change in the barrier for electrons between insulators was no better than predicting none.", "caveats": ["By our own rule, a cell is partly crystallised if its cations' strongest Bragg peak is over half a perfect crystal's. Glassy ones have 0.15 to 0.4 of it, and some lie between.", "The hybrid's gaps of these glasses can miss those of real films by about 2 eV either way. Silica's is 9.9 eV against a measured 8.9 (Afanas'ev and Stesmans, 2000), and MgO's barriers on GaN are 2.3 eV for holes and 0.1 for electrons, against a measured 1.2 and 2.8 (Supardan and colleagues, 2019)."], "quench_ps": 13.8, "partly_crystallised": false, "strongest_bragg_peak_of_the_cations": 0.185, "barriers_ev": {"electrons": -1.699, "holes": 1.508}, "r2scan_gap_at_one_k_point_ev": 0.043, "largest_force_left_ev_angstrom": 0.058, "structure_from_learned_potential": {"lattice_angstrom": [[9.228, 5.328, 0.0], [-9.228, 5.328, 0.0], [0.0, 0.0, 54.217]], "sites_fractional": [["Si", 0.001, 0.5001, 0.5064], ["Si", 0.1615, 0.8246, 0.5057], ["Si", 0.0056, 0.9998, 0.5053], ["Si", 0.165, 0.3313, 0.5083], ["Si", 0.3306, 0.6641, 0.5061], ["Si", 0.3362, 0.1703, 0.5069], ["Si", 0.5024, 0.5058, 0.5064], ["Si", 0.6788, 0.8399, 0.5068], ["Si", 0.4975, 0.999, 0.5081], ["Si", 0.6659, 0.3417, 0.507], ["Si", 0.834, 0.6672, 0.494], ["Si", 0.8307, 0.1704, 0.506], ["C", 0.1661, 0.6638, 0.4933], ["C", 0.3304, 0.9975, 0.4952], ["C", 0.1692, 0.1685, 0.4945], ["C", 0.333, 0.4993, 0.4945], ["C", 0.5038, 0.8336, 0.4959], ["C", 0.5007, 0.338, 0.4942], ["C", 0.6679, 0.67, 0.493], ["C", 0.8386, 0.0049, 0.4941], ["C", 0.6622, 0.1694, 0.4949], ["C", 0.8358, 0.5001, 0.4934], ["C", 0.0016, 0.8336, 0.492], ["C", 0.9999, 0.3344, 0.4944], ["Si", 0.1671, 0.6658, 0.4591], ["Si", 0.3334, 0.9997, 0.46], ["Si", 0.1673, 0.1681, 0.4597], ["Si", 0.3323, 0.4989, 0.4598], ["Si", 0.5008, 0.834, 0.4601], ["Si", 0.4991, 0.3332, 0.4596], ["Si", 0.6648, 0.6673, 0.4579], ["Si", 0.8342, 0.0017, 0.4594], ["Si", 0.6648, 0.1666, 0.4599], ["Si", 0.8339, 0.4978, 0.4581], ["Si", 0.002, 0.8352, 0.4575], ["Si", 0.0008, 0.3336, 0.4597], ["C", 0.1667, 0.5, 0.4475], ["C", 0.3333, 0.8333, 0.4475], ["C", 0.1667, 1.0, 0.4475], ["C", 0.3333, 0.3333, 0.4475], ["C", 0.5, 0.6667, 0.4475], ["C", 0.5, 0.1667, 0.4475], ["C", 0.6667, 0.5, 0.4475], ["C", 0.8333, 0.8333, 0.4475], ["C", 0.6667, 1.0, 0.4475], ["C", 0.8333, 0.3333, 0.4475], ["C", 0.0, 0.6667, 0.4475], ["C", 0.0, 0.1667, 0.4475], ["Si", 0.1667, 0.5, 0.4126], ["Si", 0.3333, 0.8333, 0.4126], ["Si", 0.1667, 1.0, 0.4126], ["Si", 0.3333, 0.3333, 0.4126], ["Si", 0.5, 0.6667, 0.4126], ["Si", 0.5, 0.1667, 0.4126], ["Si", 0.6667, 0.5, 0.4126], ["Si", 0.8333, 0.8333, 0.4126], ["Si", 0.6667, 1.0, 0.4126], ["Si", 0.8333, 0.3333, 0.4126], ["Si", 0.0, 0.6667, 0.4126], ["Si", 0.0, 0.1667, 0.4126], ["C", 0.1667, 0.6667, 0.4009], ["C", 0.3333, 0.0, 0.4009], ["C", 0.1667, 0.1667, 0.4009], ["C", 0.3333, 0.5, 0.4009], ["C", 0.5, 0.8333, 0.4009], ["C", 0.5, 0.3333, 0.4009], ["C", 0.6667, 0.6667, 0.4009], ["C", 0.8333, 0.0, 0.4009], ["C", 0.6667, 0.1667, 0.4009], ["C", 0.8333, 0.5, 0.4009], ["C", 0.0, 0.8333, 0.4009], ["C", 0.0, 0.3333, 0.4009], ["Si", 0.1667, 0.6667, 0.3661], ["Si", 0.3333, 0.0, 0.3661], ["Si", 0.1667, 0.1667, 0.3661], ["Si", 0.3333, 0.5, 0.3661], ["Si", 0.5, 0.8333, 0.3661], ["Si", 0.5, 0.3333, 0.3661], ["Si", 0.6667, 0.6667, 0.3661], ["Si", 0.8333, 0.0, 0.3661], ["Si", 0.6667, 0.1667, 0.3661], ["Si", 0.8333, 0.5, 0.3661], ["Si", 0.0, 0.8333, 0.3661], ["Si", 0.0, 0.3333, 0.3661], ["C", 1.0, 0.5, 0.3546], ["C", 0.1667, 0.8333, 0.3546], ["C", 0.0, 0.0, 0.3546], ["C", 0.1667, 0.3333, 0.3546], ["C", 0.3333, 0.6667, 0.3546], ["C", 0.3333, 0.1667, 0.3546], ["C", 0.5, 0.5, 0.3546], ["C", 0.6667, 0.8333, 0.3546], ["C", 0.5, 1.0, 0.3546], ["C", 0.6667, 0.3333, 0.3546], ["C", 0.8333, 0.6667, 0.3546], ["C", 0.8333, 0.1667, 0.3546], ["Si", 1.0, 0.5, 0.3197], ["Si", 0.1667, 0.8333, 0.3197], ["Si", 0.0, 0.0, 0.3197], ["Si", 0.1667, 0.3333, 0.3197], ["Si", 0.3333, 0.6667, 0.3197], ["Si", 0.3333, 0.1667, 0.3197], ["Si", 0.5, 0.5, 0.3197], ["Si", 0.6667, 0.8333, 0.3197], ["Si", 0.5, 1.0, 0.3197], ["Si", 0.6667, 0.3333, 0.3197], ["Si", 0.8333, 0.6667, 0.3197], ["Si", 0.8333, 0.1667, 0.3197], ["C", 0.1667, 0.6667, 0.3081], ["C", 0.3333, 0.0, 0.3081], ["C", 0.1667, 0.1667, 0.3081], ["C", 0.3333, 0.5, 0.3081], ["C", 0.5, 0.8333, 0.3081], ["C", 0.5, 0.3333, 0.3081], ["C", 0.6667, 0.6667, 0.3081], ["C", 0.8333, 0.0, 0.3081], ["C", 0.6667, 0.1667, 0.3081], ["C", 0.8333, 0.5, 0.3081], ["C", 0.0, 0.8333, 0.3081], ["C", 0.0, 0.3333, 0.3081], ["H", 0.1667, 0.6667, 0.2883], ["H", 0.3333, 0.0, 0.2883], ["H", 0.1667, 0.1667, 0.2883], ["H", 0.3333, 0.5, 0.2883], ["H", 0.5, 0.8333, 0.2883], ["H", 0.5, 0.3333, 0.2883], ["H", 0.6667, 0.6667, 0.2883], ["H", 0.8333, 0.0, 0.2883], ["H", 0.6667, 0.1667, 0.2883], ["H", 0.8333, 0.5, 0.2883], ["H", 0.0, 0.8333, 0.2883], ["H", 0.0, 0.3333, 0.2883], ["Si", 0.0009, 0.4987, 0.0013], ["Si", 0.1668, 0.8343, 0.0007], ["Si", 0.9975, 0.9978, 0.9985], ["Si", 0.167, 0.334, 0.9994], ["Si", 0.3334, 0.665, 0.0001], ["Si", 0.3319, 0.1724, 0.999], ["Si", 0.5076, 0.5059, 0.9984], ["Si", 0.6691, 0.8371, 0.0019], ["Si", 0.5, 0.0001, 0.9999], ["Si", 0.6605, 0.3285, 0.9995], ["Si", 0.8359, 0.6623, 0.9995], ["Si", 0.8315, 0.1695, 0.9995], ["C", 0.1674, 0.6672, 0.0122], ["C", 0.3341, 0.0033, 0.011], ["C", 0.1634, 0.1653, 0.0111], ["C", 0.3359, 0.4999, 0.0111], ["C", 0.499, 0.8331, 0.0121], ["C", 0.499, 0.3361, 0.0113], ["C", 0.6717, 0.6696, 0.0116], ["C", 0.8355, 0.0038, 0.0117], ["C", 0.6643, 0.1649, 0.0118], ["C", 0.8316, 0.4956, 0.0118], ["C", 0.9996, 0.8329, 0.0113], ["C", 0.0004, 0.333, 0.0119], ["Si", 0.1669, 0.6667, 0.0466], ["Si", 0.3337, 0.0011, 0.0461], ["Si", 0.1659, 0.1663, 0.0459], ["Si", 0.334, 0.4996, 0.0459], ["Si", 0.4996, 0.8333, 0.0466], ["Si", 0.4996, 0.334, 0.0459], ["Si", 0.6675, 0.6667, 0.0463], ["Si", 0.8344, 0.0012, 0.0463], ["Si", 0.6662, 0.1663, 0.0463], ["Si", 0.8327, 0.499, 0.0463], ["Si", 0.9997, 0.8335, 0.0461], ["Si", 0.0, 0.3329, 0.0464], ["C", 0.1667, 0.5, 0.058], ["C", 0.3333, 0.8333, 0.058], ["C", 0.1667, 1.0, 0.058], ["C", 0.3333, 0.3333, 0.058], ["C", 0.5, 0.6667, 0.058], ["C", 0.5, 0.1667, 0.058], ["C", 0.6667, 0.5, 0.058], ["C", 0.8333, 0.8333, 0.058], ["C", 0.6667, 1.0, 0.058], ["C", 0.8333, 0.3333, 0.058], ["C", 0.0, 0.6667, 0.058], ["C", 0.0, 0.1667, 0.058], ["Si", 0.1667, 0.5, 0.0929], ["Si", 0.3333, 0.8333, 0.0929], ["Si", 0.1667, 1.0, 0.0929], ["Si", 0.3333, 0.3333, 0.0929], ["Si", 0.5, 0.6667, 0.0929], ["Si", 0.5, 0.1667, 0.0929], ["Si", 0.6667, 0.5, 0.0929], ["Si", 0.8333, 0.8333, 0.0929], ["Si", 0.6667, 1.0, 0.0929], ["Si", 0.8333, 0.3333, 0.0929], ["Si", 0.0, 0.6667, 0.0929], ["Si", 0.0, 0.1667, 0.0929], ["C", 0.1667, 0.6667, 0.1045], ["C", 0.3333, 0.0, 0.1045], ["C", 0.1667, 0.1667, 0.1045], ["C", 0.3333, 0.5, 0.1045], ["C", 0.5, 0.8333, 0.1045], ["C", 0.5, 0.3333, 0.1045], ["C", 0.6667, 0.6667, 0.1045], ["C", 0.8333, 0.0, 0.1045], ["C", 0.6667, 0.1667, 0.1045], ["C", 0.8333, 0.5, 0.1045], ["C", 0.0, 0.8333, 0.1045], ["C", 0.0, 0.3333, 0.1045], ["Si", 0.1667, 0.6667, 0.1393], ["Si", 0.3333, 0.0, 0.1393], ["Si", 0.1667, 0.1667, 0.1393], ["Si", 0.3333, 0.5, 0.1393], ["Si", 0.5, 0.8333, 0.1393], ["Si", 0.5, 0.3333, 0.1393], ["Si", 0.6667, 0.6667, 0.1393], ["Si", 0.8333, 0.0, 0.1393], ["Si", 0.6667, 0.1667, 0.1393], ["Si", 0.8333, 0.5, 0.1393], ["Si", 0.0, 0.8333, 0.1393], ["Si", 0.0, 0.3333, 0.1393], ["C", 1.0, 0.5, 0.1508], ["C", 0.1667, 0.8333, 0.1508], ["C", 0.0, 0.0, 0.1508], ["C", 0.1667, 0.3333, 0.1508], ["C", 0.3333, 0.6667, 0.1508], ["C", 0.3333, 0.1667, 0.1508], ["C", 0.5, 0.5, 0.1508], ["C", 0.6667, 0.8333, 0.1508], ["C", 0.5, 1.0, 0.1508], ["C", 0.6667, 0.3333, 0.1508], ["C", 0.8333, 0.6667, 0.1508], ["C", 0.8333, 0.1667, 0.1508], ["Si", 1.0, 0.5, 0.1858], ["Si", 0.1667, 0.8333, 0.1858], ["Si", 0.0, 0.0, 0.1858], ["Si", 0.1667, 0.3333, 0.1858], ["Si", 0.3333, 0.6667, 0.1858], ["Si", 0.3333, 0.1667, 0.1858], ["Si", 0.5, 0.5, 0.1858], ["Si", 0.6667, 0.8333, 0.1858], ["Si", 0.5, 1.0, 0.1858], ["Si", 0.6667, 0.3333, 0.1858], ["Si", 0.8333, 0.6667, 0.1858], ["Si", 0.8333, 0.1667, 0.1858], ["C", 0.1667, 0.6667, 0.1974], ["C", 0.3333, 0.0, 0.1974], ["C", 0.1667, 0.1667, 0.1974], ["C", 0.3333, 0.5, 0.1974], ["C", 0.5, 0.8333, 0.1974], ["C", 0.5, 0.3333, 0.1974], ["C", 0.6667, 0.6667, 0.1974], ["C", 0.8333, 0.0, 0.1974], ["C", 0.6667, 0.1667, 0.1974], ["C", 0.8333, 0.5, 0.1974], ["C", 0.0, 0.8333, 0.1974], ["C", 0.0, 0.3333, 0.1974], ["H", 0.1667, 0.6667, 0.2171], ["H", 0.3333, 0.0, 0.2171], ["H", 0.1667, 0.1667, 0.2171], ["H", 0.3333, 0.5, 0.2171], ["H", 0.5, 0.8333, 0.2171], ["H", 0.5, 0.3333, 0.2171], ["H", 0.6667, 0.6667, 0.2171], ["H", 0.8333, 0.0, 0.2171], ["H", 0.6667, 0.1667, 0.2171], ["H", 0.8333, 0.5, 0.2171], ["H", 0.0, 0.8333, 0.2171], ["H", 0.0, 0.3333, 0.2171], ["O", 0.8712, 0.524, 0.7566], ["Ba", 0.1762, 0.9629, 0.6301], ["Ba", 0.5751, 0.8511, 0.7717], ["O", 0.7474, 0.4288, 0.8314], ["Ba", 0.3709, 0.6704, 0.6291], ["Ba", 0.232, 0.3762, 0.845], ["N", 0.1493, 0.7282, 0.7936], ["Ba", 0.3306, 0.3787, 0.7584], ["O", 0.1661, 0.8277, 0.9703], ["O", 0.5363, 0.6223, 0.6016], ["O", 0.3831, 0.2654, 0.831], ["Ba", 0.4811, 0.1222, 0.7441], ["O", 0.4973, 0.9893, 0.9691], ["O", 0.8304, 0.1797, 0.9697], ["O", 0.2309, 0.1064, 0.7572], ["O", 0.817, 0.1693, 0.5356], ["O", 0.0681, 0.4392, 0.8182], ["O", 0.2701, 0.4959, 0.7116], ["O", 0.2672, 0.4146, 0.6477], ["O", 0.6824, 0.3803, 0.5359], ["Ba", 0.6372, 0.1114, 0.6313], ["Ga", 0.6873, 0.5007, 0.7532], ["O", 0.9948, 0.0511, 0.6469], ["Ba", 0.0716, 0.2691, 0.6159], ["O", 0.9825, 0.9866, 0.9683], ["N", 0.1657, 0.5182, 0.7607], ["O", 0.3099, 0.6546, 0.5361], ["Ba", 0.9993, 0.6089, 0.8341], ["O", 0.2754, 0.4831, 0.8876], ["Ba", 0.2894, 0.0331, 0.7997], ["O", 0.137, 0.6918, 0.651], ["Ga", 0.072, 0.642, 0.7623], ["Ba", 0.7844, 0.8305, 0.618], ["N", 0.4225, 0.1399, 0.6117], ["O", 0.8414, 0.6494, 0.9697], ["O", 0.124, 0.7923, 0.5344], ["O", 0.3764, 0.5722, 0.8041], ["O", 0.9925, 0.1575, 0.6994], ["Ba", 0.5816, 0.5089, 0.8111], ["Ba", 0.5361, 0.4207, 0.6286], ["Ba", 0.8566, 0.6906, 0.5507], ["O", 0.7212, 0.1092, 0.7523], ["O", 0.1483, 0.727, 0.73], ["Ba", 0.3835, 0.3792, 0.5669], ["O", 0.7106, 0.8406, 0.5362], ["Ga", 0.1491, 0.4914, 0.5517], ["O", 0.1644, 0.3351, 0.9694], ["Ga", 0.2718, 0.637, 0.7325], ["O", 0.6666, 0.8498, 0.9717], ["O", 0.5278, 0.5397, 0.5356], ["Ba", 0.3068, 0.8627, 0.6866], ["O", 0.6505, 0.652, 0.7567], ["O", 0.5315, 0.7912, 0.9244], ["Ba", 0.8205, 0.4414, 0.9414], ["O", 0.0153, 0.9718, 0.5342], ["Ba", 0.3548, 0.4766, 0.9371], ["Ba", 0.0316, 0.9108, 0.7328], ["O", 0.1377, 0.6758, 0.9236], ["Ba", 0.3252, 0.022, 0.9408], ["Ba", 0.2532, 0.9743, 0.5648], ["O", 0.8038, 0.6147, 0.6338], ["Ba", 0.329, 0.7209, 0.8922], ["Ba", 0.5167, 0.7828, 0.5656], ["Ba", 0.7755, 0.285, 0.7918], ["Ba", 0.6884, 0.0213, 0.6972], ["O", 0.7163, 0.016, 0.5954], ["O", 0.9119, 0.3431, 0.6324], ["Ba", 0.2844, 0.2724, 0.6838], ["O", 0.5286, 0.5266, 0.9688], ["O", 0.4891, 0.9919, 0.5383], ["Ba", 0.9852, 0.5822, 0.6099], ["O", 0.5755, 0.3961, 0.7258], ["O", 0.54, 0.0745, 0.8072], ["Ga", 0.2079, 0.5741, 0.7954], ["O", 0.3244, 0.177, 0.9693], ["O", 0.8119, 0.3648, 0.6954], ["N", 0.3325, 0.6691, 0.9682], ["O", 0.8126, 0.8415, 0.6929], ["Ba", 0.9435, 0.3167, 0.732], ["O", 0.3481, 0.1815, 0.5367], ["Ba", 0.6559, 0.1993, 0.566], ["Ba", 0.7732, 0.7711, 0.9414], ["Ga", 0.5025, 0.8286, 0.956], ["Ba", 0.9844, 0.172, 0.9418], ["Ba", 0.5552, 0.1972, 0.8472], ["O", 0.0134, 0.5056, 0.971], ["Ba", 0.0547, 0.4303, 0.6714], ["O", 0.5741, 0.3553, 0.7761], ["O", 0.1278, 0.9717, 0.6874], ["O", 0.5239, 0.8751, 0.6622], ["Ga", 0.167, 0.6672, 0.956], ["Ga", 0.9725, 0.0039, 0.6795], ["O", 0.4999, 0.1322, 0.6972], ["Ba", 0.8832, 0.6433, 0.6747], ["O", 0.1731, 0.5136, 0.5856], ["O", 0.4555, 0.801, 0.7292], ["N", 0.1595, 0.3308, 0.5398], ["O", 0.9981, 0.8476, 0.5911], ["Ba", 0.9343, 0.0848, 0.5622], ["O", 0.5765, 0.4373, 0.676], ["Ba", 0.5623, 0.6367, 0.7052], ["O", 0.6492, 0.316, 0.9701], ["O", 0.9944, 0.5002, 0.5368], ["Ga", 0.6248, 0.3299, 0.6963]]}, "structure_after_r2scan": {"lattice_angstrom": [[9.228, 5.328, 0.0], [-9.228, 5.328, 0.0], [0.0, 0.0, 54.217]], "sites_fractional": [["Si", 0.0004, 0.4997, 0.5059], ["Si", 0.1624, 0.8252, 0.5053], ["Si", 0.0041, 0.9985, 0.5054], ["Si", 0.1646, 0.3299, 0.5077], ["Si", 0.3292, 0.6623, 0.5063], ["Si", 0.3356, 0.1693, 0.5067], ["Si", 0.5013, 0.5045, 0.5062], ["Si", 0.6771, 0.8385, 0.507], ["Si", 0.4968, 0.9973, 0.5079], ["Si", 0.6652, 0.3408, 0.5067], ["Si", 0.8325, 0.6663, 0.4948], ["Si", 0.8307, 0.1693, 0.506], ["C", 0.1662, 0.6637, 0.4933], ["C", 0.3308, 0.9976, 0.4951], ["C", 0.1682, 0.1665, 0.4945], ["C", 0.332, 0.4983, 0.4945], ["C", 0.5022, 0.8318, 0.4961], ["C", 0.4997, 0.3367, 0.4942], ["C", 0.6667, 0.6691, 0.4931], ["C", 0.8374, 0.0039, 0.4943], ["C", 0.662, 0.1682, 0.4951], ["C", 0.8348, 0.4997, 0.4933], ["C", 0.0007, 0.8326, 0.4923], ["C", 0.999, 0.3334, 0.4943], ["Si", 0.1673, 0.6658, 0.459], ["Si", 0.3335, 0.9996, 0.4599], ["Si", 0.1671, 0.1676, 0.4597], ["Si", 0.3323, 0.4987, 0.4597], ["Si", 0.5006, 0.8335, 0.4602], ["Si", 0.499, 0.3331, 0.4596], ["Si", 0.6649, 0.6672, 0.458], ["Si", 0.8342, 0.0015, 0.4595], ["Si", 0.6647, 0.1665, 0.4599], ["Si", 0.8338, 0.4981, 0.458], ["Si", 0.0015, 0.8347, 0.4576], ["Si", 0.0008, 0.3335, 0.4596], ["C", 0.1667, 0.5, 0.4475], ["C", 0.3333, 0.8333, 0.4475], ["C", 0.1667, 1.0, 0.4475], ["C", 0.3333, 0.3333, 0.4475], ["C", 0.5, 0.6667, 0.4475], ["C", 0.5, 0.1667, 0.4475], ["C", 0.6667, 0.5, 0.4475], ["C", 0.8333, 0.8333, 0.4475], ["C", 0.6667, 1.0, 0.4475], ["C", 0.8333, 0.3333, 0.4475], ["C", 0.0, 0.6667, 0.4475], ["C", 0.0, 0.1667, 0.4475], ["Si", 0.1667, 0.5, 0.4126], ["Si", 0.3333, 0.8333, 0.4126], ["Si", 0.1667, 1.0, 0.4126], ["Si", 0.3333, 0.3333, 0.4126], ["Si", 0.5, 0.6667, 0.4126], ["Si", 0.5, 0.1667, 0.4126], ["Si", 0.6667, 0.5, 0.4126], ["Si", 0.8333, 0.8333, 0.4126], ["Si", 0.6667, 1.0, 0.4126], ["Si", 0.8333, 0.3333, 0.4126], ["Si", 0.0, 0.6667, 0.4126], ["Si", 0.0, 0.1667, 0.4126], ["C", 0.1667, 0.6667, 0.4009], ["C", 0.3333, 0.0, 0.4009], ["C", 0.1667, 0.1667, 0.4009], ["C", 0.3333, 0.5, 0.4009], ["C", 0.5, 0.8333, 0.4009], ["C", 0.5, 0.3333, 0.4009], ["C", 0.6667, 0.6667, 0.4009], ["C", 0.8333, 0.0, 0.4009], ["C", 0.6667, 0.1667, 0.4009], ["C", 0.8333, 0.5, 0.4009], ["C", 0.0, 0.8333, 0.4009], ["C", 0.0, 0.3333, 0.4009], ["Si", 0.1667, 0.6667, 0.3661], ["Si", 0.3333, 0.0, 0.3661], ["Si", 0.1667, 0.1667, 0.3661], ["Si", 0.3333, 0.5, 0.3661], ["Si", 0.5, 0.8333, 0.3661], ["Si", 0.5, 0.3333, 0.3661], ["Si", 0.6667, 0.6667, 0.3661], ["Si", 0.8333, 0.0, 0.3661], ["Si", 0.6667, 0.1667, 0.3661], ["Si", 0.8333, 0.5, 0.3661], ["Si", 0.0, 0.8333, 0.3661], ["Si", 0.0, 0.3333, 0.3661], ["C", 1.0, 0.5, 0.3546], ["C", 0.1667, 0.8333, 0.3546], ["C", 0.0, 0.0, 0.3546], ["C", 0.1667, 0.3333, 0.3546], ["C", 0.3333, 0.6667, 0.3546], ["C", 0.3333, 0.1667, 0.3546], ["C", 0.5, 0.5, 0.3546], ["C", 0.6667, 0.8333, 0.3546], ["C", 0.5, 1.0, 0.3546], ["C", 0.6667, 0.3333, 0.3546], ["C", 0.8333, 0.6667, 0.3546], ["C", 0.8333, 0.1667, 0.3546], ["Si", 1.0, 0.5, 0.3197], ["Si", 0.1667, 0.8333, 0.3197], ["Si", 0.0, 0.0, 0.3197], ["Si", 0.1667, 0.3333, 0.3197], ["Si", 0.3333, 0.6667, 0.3197], ["Si", 0.3333, 0.1667, 0.3197], ["Si", 0.5, 0.5, 0.3197], ["Si", 0.6667, 0.8333, 0.3197], ["Si", 0.5, 1.0, 0.3197], ["Si", 0.6667, 0.3333, 0.3197], ["Si", 0.8333, 0.6667, 0.3197], ["Si", 0.8333, 0.1667, 0.3197], ["C", 0.1667, 0.6667, 0.3081], ["C", 0.3333, 0.0, 0.3081], ["C", 0.1667, 0.1667, 0.3081], ["C", 0.3333, 0.5, 0.3081], ["C", 0.5, 0.8333, 0.3081], ["C", 0.5, 0.3333, 0.3081], ["C", 0.6667, 0.6667, 0.3081], ["C", 0.8333, 0.0, 0.3081], ["C", 0.6667, 0.1667, 0.3081], ["C", 0.8333, 0.5, 0.3081], ["C", 0.0, 0.8333, 0.3081], ["C", 0.0, 0.3333, 0.3081], ["H", 0.1667, 0.6667, 0.2883], ["H", 0.3333, 0.0, 0.2883], ["H", 0.1667, 0.1667, 0.2883], ["H", 0.3333, 0.5, 0.2883], ["H", 0.5, 0.8333, 0.2883], ["H", 0.5, 0.3333, 0.2883], ["H", 0.6667, 0.6667, 0.2883], ["H", 0.8333, 0.0, 0.2883], ["H", 0.6667, 0.1667, 0.2883], ["H", 0.8333, 0.5, 0.2883], ["H", 0.0, 0.8333, 0.2883], ["H", 0.0, 0.3333, 0.2883], ["Si", 0.0012, 0.4992, 0.0014], ["Si", 0.1668, 0.8339, 0.0002], ["Si", 0.9968, 0.9949, 0.9989], ["Si", 0.1619, 0.3298, 0.9996], ["Si", 0.3326, 0.6636, 0.9995], ["Si", 0.3311, 0.1738, 0.9989], ["Si", 0.5081, 0.5062, 0.9987], ["Si", 0.6697, 0.8371, 0.0013], ["Si", 0.5002, 0.9993, 0.9998], ["Si", 0.6584, 0.3275, 0.9996], ["Si", 0.8366, 0.6605, 0.9995], ["Si", 0.8309, 0.1708, 0.9995], ["C", 0.1679, 0.6675, 0.0119], ["C", 0.3338, 0.0035, 0.0104], ["C", 0.1619, 0.1635, 0.0112], ["C", 0.3338, 0.4976, 0.0105], ["C", 0.4986, 0.8315, 0.0116], ["C", 0.4981, 0.336, 0.0115], ["C", 0.6723, 0.67, 0.0114], ["C", 0.8349, 0.0038, 0.0113], ["C", 0.6632, 0.1642, 0.0118], ["C", 0.8305, 0.4934, 0.0117], ["C", 0.9997, 0.8309, 0.0113], ["C", 0.9989, 0.3329, 0.0121], ["Si", 0.1672, 0.667, 0.0465], ["Si", 0.3337, 0.0014, 0.0459], ["Si", 0.1658, 0.166, 0.046], ["Si", 0.3337, 0.4994, 0.0458], ["Si", 0.4996, 0.833, 0.0464], ["Si", 0.4996, 0.3341, 0.0461], ["Si", 0.668, 0.6672, 0.0462], ["Si", 0.8343, 0.0014, 0.0462], ["Si", 0.6662, 0.1663, 0.0463], ["Si", 0.8325, 0.4986, 0.0463], ["Si", 0.9999, 0.8331, 0.0461], ["Si", 0.9997, 0.3329, 0.0465], ["C", 0.1667, 0.5, 0.058], ["C", 0.3333, 0.8333, 0.058], ["C", 0.1667, 1.0, 0.058], ["C", 0.3333, 0.3333, 0.058], ["C", 0.5, 0.6667, 0.058], ["C", 0.5, 0.1667, 0.058], ["C", 0.6667, 0.5, 0.058], ["C", 0.8333, 0.8333, 0.058], ["C", 0.6667, 1.0, 0.058], ["C", 0.8333, 0.3333, 0.058], ["C", 0.0, 0.6667, 0.058], ["C", 0.0, 0.1667, 0.058], ["Si", 0.1667, 0.5, 0.0929], ["Si", 0.3333, 0.8333, 0.0929], ["Si", 0.1667, 1.0, 0.0929], ["Si", 0.3333, 0.3333, 0.0929], ["Si", 0.5, 0.6667, 0.0929], ["Si", 0.5, 0.1667, 0.0929], ["Si", 0.6667, 0.5, 0.0929], ["Si", 0.8333, 0.8333, 0.0929], ["Si", 0.6667, 1.0, 0.0929], ["Si", 0.8333, 0.3333, 0.0929], ["Si", 0.0, 0.6667, 0.0929], ["Si", 0.0, 0.1667, 0.0929], ["C", 0.1667, 0.6667, 0.1045], ["C", 0.3333, 0.0, 0.1045], ["C", 0.1667, 0.1667, 0.1045], ["C", 0.3333, 0.5, 0.1045], ["C", 0.5, 0.8333, 0.1045], ["C", 0.5, 0.3333, 0.1045], ["C", 0.6667, 0.6667, 0.1045], ["C", 0.8333, 0.0, 0.1045], ["C", 0.6667, 0.1667, 0.1045], ["C", 0.8333, 0.5, 0.1045], ["C", 0.0, 0.8333, 0.1045], ["C", 0.0, 0.3333, 0.1045], ["Si", 0.1667, 0.6667, 0.1393], ["Si", 0.3333, 0.0, 0.1393], ["Si", 0.1667, 0.1667, 0.1393], ["Si", 0.3333, 0.5, 0.1393], ["Si", 0.5, 0.8333, 0.1393], ["Si", 0.5, 0.3333, 0.1393], ["Si", 0.6667, 0.6667, 0.1393], ["Si", 0.8333, 0.0, 0.1393], ["Si", 0.6667, 0.1667, 0.1393], ["Si", 0.8333, 0.5, 0.1393], ["Si", 0.0, 0.8333, 0.1393], ["Si", 0.0, 0.3333, 0.1393], ["C", 1.0, 0.5, 0.1508], ["C", 0.1667, 0.8333, 0.1508], ["C", 0.0, 0.0, 0.1508], ["C", 0.1667, 0.3333, 0.1508], ["C", 0.3333, 0.6667, 0.1508], ["C", 0.3333, 0.1667, 0.1508], ["C", 0.5, 0.5, 0.1508], ["C", 0.6667, 0.8333, 0.1508], ["C", 0.5, 1.0, 0.1508], ["C", 0.6667, 0.3333, 0.1508], ["C", 0.8333, 0.6667, 0.1508], ["C", 0.8333, 0.1667, 0.1508], ["Si", 1.0, 0.5, 0.1858], ["Si", 0.1667, 0.8333, 0.1858], ["Si", 0.0, 0.0, 0.1858], ["Si", 0.1667, 0.3333, 0.1858], ["Si", 0.3333, 0.6667, 0.1858], ["Si", 0.3333, 0.1667, 0.1858], ["Si", 0.5, 0.5, 0.1858], ["Si", 0.6667, 0.8333, 0.1858], ["Si", 0.5, 1.0, 0.1858], ["Si", 0.6667, 0.3333, 0.1858], ["Si", 0.8333, 0.6667, 0.1858], ["Si", 0.8333, 0.1667, 0.1858], ["C", 0.1667, 0.6667, 0.1974], ["C", 0.3333, 0.0, 0.1974], ["C", 0.1667, 0.1667, 0.1974], ["C", 0.3333, 0.5, 0.1974], ["C", 0.5, 0.8333, 0.1974], ["C", 0.5, 0.3333, 0.1974], ["C", 0.6667, 0.6667, 0.1974], ["C", 0.8333, 0.0, 0.1974], ["C", 0.6667, 0.1667, 0.1974], ["C", 0.8333, 0.5, 0.1974], ["C", 0.0, 0.8333, 0.1974], ["C", 0.0, 0.3333, 0.1974], ["H", 0.1667, 0.6667, 0.2171], ["H", 0.3333, 0.0, 0.2171], ["H", 0.1667, 0.1667, 0.2171], ["H", 0.3333, 0.5, 0.2171], ["H", 0.5, 0.8333, 0.2171], ["H", 0.5, 0.3333, 0.2171], ["H", 0.6667, 0.6667, 0.2171], ["H", 0.8333, 0.0, 0.2171], ["H", 0.6667, 0.1667, 0.2171], ["H", 0.8333, 0.5, 0.2171], ["H", 0.0, 0.8333, 0.2171], ["H", 0.0, 0.3333, 0.2171], ["O", 0.8776, 0.5202, 0.7626], ["Ba", 0.1772, 0.9518, 0.6326], ["Ba", 0.6122, 0.8863, 0.7754], ["O", 0.7395, 0.3886, 0.8395], ["Ba", 0.3763, 0.6749, 0.6355], ["Ba", 0.1939, 0.3078, 0.85], ["N", 0.1304, 0.6903, 0.805], ["Ba", 0.3277, 0.3707, 0.7686], ["O", 0.1697, 0.8282, 0.9696], ["O", 0.5207, 0.6154, 0.6055], ["O", 0.3727, 0.2144, 0.8366], ["Ba", 0.4941, 0.1456, 0.7528], ["O", 0.4989, 0.9871, 0.969], ["O", 0.8281, 0.1866, 0.9695], ["O", 0.2258, 0.0959, 0.7647], ["O", 0.819, 0.1691, 0.5357], ["O", 0.0399, 0.3894, 0.823], ["O", 0.2665, 0.5047, 0.7173], ["O", 0.2613, 0.4089, 0.6525], ["O", 0.6808, 0.3782, 0.5359], ["Ba", 0.6425, 0.1088, 0.6317], ["Ga", 0.7077, 0.5299, 0.7597], ["O", 0.981, 0.0184, 0.6476], ["Ba", 0.0775, 0.2619, 0.6194], ["O", 0.9817, 0.9771, 0.9687], ["N", 0.1692, 0.5151, 0.7678], ["O", 0.3064, 0.6487, 0.5365], ["Ba", 0.9927, 0.5592, 0.8465], ["O", 0.2629, 0.4458, 0.8876], ["Ba", 0.2602, 0.9895, 0.8048], ["O", 0.1374, 0.6984, 0.6533], ["Ga", 0.0757, 0.6361, 0.7711], ["Ba", 0.7856, 0.8183, 0.6161], ["N", 0.4245, 0.1439, 0.6115], ["O", 0.8441, 0.6424, 0.9698], ["O", 0.1288, 0.796, 0.5343], ["O", 0.3468, 0.5127, 0.8126], ["O", 0.987, 0.1723, 0.6973], ["Ba", 0.5628, 0.4786, 0.8259], ["Ba", 0.5198, 0.4125, 0.6326], ["Ba", 0.8684, 0.6888, 0.55], ["O", 0.739, 0.1274, 0.7551], ["O", 0.1568, 0.7337, 0.7398], ["Ba", 0.3809, 0.3766, 0.5664], ["O", 0.7075, 0.8393, 0.5365], ["Ga", 0.142, 0.4839, 0.5513], ["O", 0.1468, 0.3216, 0.9697], ["Ga", 0.2786, 0.6417, 0.7404], ["O", 0.6688, 0.8501, 0.9708], ["O", 0.5235, 0.5373, 0.5356], ["Ba", 0.3054, 0.8744, 0.6926], ["O", 0.7289, 0.7112, 0.7559], ["O", 0.5347, 0.8086, 0.9229], ["Ba", 0.8201, 0.4107, 0.9428], ["O", 0.0123, 0.971, 0.5346], ["Ba", 0.3404, 0.4442, 0.941], ["Ba", 0.0163, 0.8939, 0.7374], ["O", 0.1369, 0.6651, 0.9223], ["Ba", 0.3367, 0.0294, 0.9422], ["Ba", 0.2567, 0.9736, 0.5649], ["O", 0.7891, 0.5959, 0.6344], ["Ba", 0.3291, 0.694, 0.8942], ["Ba", 0.5139, 0.7776, 0.5659], ["Ba", 0.7933, 0.3036, 0.7962], ["Ba", 0.6914, 0.0363, 0.7009], ["O", 0.7102, 0.0065, 0.5963], ["O", 0.914, 0.3338, 0.6351], ["Ba", 0.2837, 0.2871, 0.6919], ["O", 0.5323, 0.5302, 0.9689], ["O", 0.488, 0.9887, 0.5382], ["Ba", 0.9812, 0.57, 0.6108], ["O", 0.5866, 0.4141, 0.7333], ["O", 0.5335, 0.058, 0.8041], ["Ga", 0.1922, 0.5394, 0.8036], ["O", 0.3232, 0.1864, 0.969], ["O", 0.8145, 0.3858, 0.6996], ["N", 0.3325, 0.6651, 0.9671], ["O", 0.8149, 0.8501, 0.6966], ["Ba", 0.955, 0.3381, 0.7346], ["O", 0.3472, 0.1796, 0.5366], ["Ba", 0.6524, 0.1962, 0.565], ["Ba", 0.76, 0.7446, 0.9421], ["Ga", 0.5031, 0.826, 0.9556], ["Ba", 0.9665, 0.1429, 0.9424], ["Ba", 0.5469, 0.1407, 0.8479], ["O", 0.0164, 0.5071, 0.9709], ["Ba", 0.0488, 0.4335, 0.6739], ["O", 0.5878, 0.4051, 0.7842], ["O", 0.1301, 0.9853, 0.6918], ["O", 0.5163, 0.8931, 0.6667], ["Ga", 0.1665, 0.666, 0.9554], ["Ga", 0.9722, 0.0074, 0.6814], ["O", 0.5026, 0.1449, 0.7054], ["Ba", 0.8721, 0.6456, 0.6752], ["O", 0.1474, 0.4883, 0.5856], ["O", 0.4629, 0.8018, 0.7366], ["N", 0.1572, 0.3265, 0.5394], ["O", 0.0064, 0.8279, 0.5928], ["Ba", 0.935, 0.0878, 0.5626], ["O", 0.5734, 0.4453, 0.6819], ["Ba", 0.5746, 0.6501, 0.7127], ["O", 0.638, 0.3113, 0.9701], ["O", 0.9921, 0.4998, 0.5363], ["Ga", 0.6255, 0.3435, 0.703]]}, "definitions": "The barrier for holes is the channel's valence edge less the insulator's, and that for electrons is the insulator's conduction edge less the channel's. By our own rule, the glass's valence edge passes over one filled level for every 20 anions, which in oxides usually puts it 0.2 to 0.7 eV under the highest, and with nitrogen can put it further. Its conduction edge passes over up to as many empty levels that are spread over fewer than ten atoms.", "run_times": ["r²SCAN and HSE06 on the channel's crystal (8 atoms): 8 s on 16 vCPUs (Intel Xeon).", "melt, quench and vibrations of the glass with PET-MAD, 6 runs (94 atoms): 1,491 to 1,587 s each on 4 vCPUs (AMD EPYC).", "r²SCAN relaxation of the glass in the DFT code, 6 runs (94 atoms): 520 to 1,796 s each on 16 vCPUs (Intel Xeon).", "levels of the glass in the DFT code, once with HSE06 and twice with dielectric-dependent PBE0, 6 runs (94 atoms): 467 to 1,024 s each on 16 vCPUs (Intel Xeon).", "melt and quench of the insulator on the channel with PET-MAD, 10 runs (272 atoms): 1,124 to 1,626 s each on 16 vCPUs (AMD EPYC).", "r²SCAN relaxation of the stack in the DFT code, 10 runs (368 atoms): 373 to 960 s each on 16 vCPUs (Intel Xeon)."]}